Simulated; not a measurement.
{"formula": "PbMgHgF6", "space_group": "P-31c", "property": "electric field gradients and quadrupole couplings", "method": {"name": "r²SCAN", "program": "dft", "known_error": "These runs use's own PAW data, which differ from the ground state's."}, "notes": ["The gradients are for atoms at rest. Vzz is the tensor's principal value of largest size. A coupling is the size of eQVzz/h, for the isotope's tabulated quadrupole moment Q (Stone, IAEA, INDC(NDS)-0833, 2021).", "Spin–orbit coupling is left out, which can move the gradients at and beside Pb and Hg. In our tests it moved some heavy elements' by next to nothing, and Bi's in Bi₂Se₃ by over half.", "We haven't compared a gradient at Pb and Hg with measurement, so the known error doesn't cover it.", "The remaining notes are on the crystal's structure and ground state.", "Without spin–orbit coupling, the gap in r²SCAN of a halide of Tl or Pb is typically about 10% too narrow.", "With spin–orbit coupling a gap in r²SCAN is usually too narrow, so it needn't be nearer the real one than the gap without."], "structure": {"cell": {"a": 5.702, "c": 9.994}, "sites": [["Pb", "2b", 0, 0, 0], ["Mg", "2c", "1/3", "2/3", 0.25], ["Hg", "2d", "2/3", "1/3", 0.25], ["F", "12i", 0.0413, 0.3769, 0.1393]], "relaxed_in": "r²SCAN", "starting_structure": "a calculated one from the Alexandria database"}, "values": {"sites": {"Pb": {"Vzz_1e21_V_per_m2": 0.74, "asymmetry": 0.0}, "Mg": {"Vzz_1e21_V_per_m2": 0.26, "asymmetry": 0.0, "isotope": "25Mg", "quadrupole_coupling_size_MHz": 1.27, "highest_NQR_line_MHz": 0.381}, "Hg": {"Vzz_1e21_V_per_m2": 13.2, "asymmetry": 0.0, "Vzz_axis": "along c", "isotope": "201Hg", "quadrupole_coupling_size_MHz": 124, "highest_NQR_line_MHz": 61.9}, "F": {"Vzz_1e21_V_per_m2": -5.92, "asymmetry": 0.72}}}, "ground_state": {"method": "r²SCAN", "program": "dft", "energy_above_hull_meV_per_atom": 55, "magnetic_order": "none"}, "run_times": {"this_property": ["r²SCAN single point with electric field gradients (18 atoms, 196 k-points): 40 s on 4 vCPUs (Intel Xeon)."]}}